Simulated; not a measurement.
{"formula": "MnTe2", "space_group": "Pa-3", "property": "relaxed structure and ground state", "method": {"name": "r²SCAN+rVV10", "program": "dft", "spin_orbit_shift_from": {"band gap": "r²SCAN+rVV10+SOC", "formation energy": "r²SCAN+rVV10+SOC"}, "in_general": "The crystal is relaxed with density functional theory in a plane-wave PAW code, using r²SCAN+rVV10, with spin. That is r²SCAN, a meta-GGA functional, with the nonlocal rVV10 term for dispersion forces. DFT starts from a learned potential's guess (PET-MAD or PET-OMat) where that lies near the starting structure, and from the starting structure too where the guess goes far. A few collinear magnetic orders are tried wherever a moment survives, and the relaxation keeps the starting symmetry unless such an order lowers it. All this is at 0 K, for perfectly ordered crystals, without zero-point energy, spin–orbit coupling or a Hubbard U.", "caveats": ["In our tests, without rVV10, r²SCAN made most magnetic metals' net moments too large, a few by over half. A weak moment can be several times too large, and even a large one may not be real.", "The ground state's runs didn't search the filling of the open d or f shell, so a state of lower energy, perhaps with a gap, may have been missed."]}, "notes": ["In our tests, without rVV10, r²SCAN made most magnetic metals' net moments too large, a few by over half. A weak moment can be several times too large, and even a large one may not be real."], "caution": "Some of these results are doubtful; see the notes after them.", "values": {"volume_Å3_per_atom": 27.35, "density_g_per_cm3": 6.28, "formation_energy_eV_per_atom": -0.405, "cohesive_energy_eV_per_atom": 3.23, "band_gap_eV": 0.0, "formation_energy_with_spin_orbit_eV_per_atom": -0.399, "band_gap_with_spin_orbit_eV": 0.0, "magnetic_order": "antiferromagnetic", "net_spin_moment_μB_per_formula_unit": 0.0, "largest_atomic_spin_moment_μB": 4.36}, "structure": {"cell": {"a": 6.898}, "sites": [["Mn", "4a", 0, 0, 0], ["Te", "8c", 0.3837, 0.3837, 0.3837]], "relaxed_in": "r²SCAN+rVV10", "starting_structure": "a measured one from the Crystallography Open Database", "before_relaxation": {"space_group": "Pa-3", "cell": {"a": 6.943}, "sites": [["Mn", "4a", 0, 0, 0], ["Te", "8c", 0.386, 0.386, 0.386]]}}, "measured": ["Measured at an unlisted temperature: a = 6.943 Å (Elliott, Journal of the American Chemical Society, 1937; COD 1011352). Cells that old were often given in kX units, and so may be 0.2% too short. The relaxed volume is 1.9% smaller. In the measured cell, the relaxed fractional coordinates put every atom within 0.03 Å of its measured place."], "notes_on_the_results": {"notes": ["Relaxed MnTe₂: space group Pa-3, 12 atoms in the primitive cell, 27.35 Å³ per atom, 6.28 g/cm³", "Neighbours: Mn has 6 Te at 2.88 Å [MnTe₆ octahedron, angles 86 to 94°]. Te has 1 Te at 2.78 Å and 3 Mn at 2.88 Å.", "DFT ends in this structure both from the starting structure and from a learned potential's guess.", "Formation energy: −0.405 eV per atom, from antiferromagnetic δ-Mn (space group Im-3m, lower in r²SCAN+rVV10 than its usual form) and trigonal Te (space group P3_121).", "Magnetism: antiferromagnetic, with no net moment. Spins are opposed in 2/3 of the Mn–Mn pairs at 4.88 Å and in none at 6.90 Å. The spins form alternating (100) layers, 3.4 Å apart. The moments within atomic spheres, whose radii are about 0.4 of each atom's shortest bond and so grow with it, are Mn ±4.36 μB.", "This is the lowest state found from seven collinear starts. On the structure relaxed from parallel spins, rougher runs with fewer k-points give the states these energies in meV per Mn, by the share of Mn–Mn pairs that are opposed: 2/3 at 4.92 Å and 1/3 at 6.95 Å, −102; this order (2/3 at 4.92 Å and none at 6.95 Å), −102; half at 4.92 Å and 2/3 at 6.95 Å, −81; half at 4.92 Å and all at 6.95 Å, −79; parallel, 0. With each relaxed and with the full k-points, this state lies 110 meV per Mn below parallel spins. The order that is lowest in the list has no final run to set against this one, so the pattern of the opposed spins is in doubt. The list leaves out further states, from −76 up.", "This order strains the crystal by up to 0.3%, which is averaged out in the structure above. Before that averaging, Mn has 6 Te (2 at 2.86 and 4 at 2.89 Å).", "Band gap (r²SCAN+rVV10): none, as the valence and conduction bands overlap, by at least 0.17 eV. The density of states at the Fermi level, averaged over about 0.1 eV, is 0.05 per eV per atom.", "Band gap in r²SCAN+rVV10, with spin–orbit coupling: none, as the valence and conduction bands overlap by at least 0.12 eV. Without it there is none, as they overlap by at least 0.17 eV. The two overlaps come from different k-points, so a change in them needn't all be the coupling's. The coupling lowers the density of states at the Fermi level by 0.01 per eV per atom, to 0.04.", "Spin moments in μB with the coupling (and without it, on the same k-mesh), given without their signs, and started from the ground state's own along c: Mn 4.35 (4.35). Orbital moments aren't counted.", "In r²SCAN+rVV10 the coupling raises the formation energy by 0.006 eV per atom, to −0.399."], "on_the_method": {"caveats": ["The order that is lowest in the list has no final run to set against this one, so the pattern of the opposed spins is in doubt."]}}, "run_times": {"this_calculation": ["r²SCAN+rVV10 single point, 5 runs (12 atoms, spin-polarised): from 10 s (108 k-points, light settings) to 27 s (5×5×5 k-mesh, light settings) on 4 vCPUs (AMD EPYC), summing to 73 s.", "r²SCAN+rVV10 single point, 10 runs (spin-polarised): from 6 s (12 atoms, 5×5×5 k-mesh, light settings) to 25 s (24 atoms, 64 k-points, light settings) on 16 vCPUs (AMD EPYC), summing to 2.5 min.", "r²SCAN+rVV10 relaxation, 4 runs (12 atoms, spin-polarised): from 7 s (108 k-points, 4 steps) to 30 s (108 k-points, 6 steps) on 16 vCPUs (AMD EPYC), summing to 73 s.", "r²SCAN+rVV10 single point with band energies, 2 runs (12 atoms, 250 k-points, spin-polarised): 25 s (bands at 25 k-points) and 86 s (bands at 226 k-points) on 16 vCPUs (AMD EPYC).", "r²SCAN+rVV10 single point with density of states (12 atoms, 54 k-points, 432-point k-mesh for the density of states, spin-polarised): 16 s on 16 vCPUs (AMD EPYC).", "r²SCAN+rVV10+SOC single point with density of states (12 atoms, 54 k-points, 432-point k-mesh for the density of states): 3.3 min on 16 vCPUs (AMD EPYC).", "r²SCAN+rVV10+SOC single point with band energies (12 atoms, 54 k-points, bands at 14 k-points): 2.9 min on 16 vCPUs (Intel Xeon).", "Together these used 3.3 vCPU-hours."]}}